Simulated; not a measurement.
{"formula": "Sr2Zr7O16", "space_group": "R-3", "property": "band gap", "method": {"name": "HSE06, without phonons or spin–orbit coupling, but for the values that name the coupling", "program": "dft"}, "notes": ["HSE06's band edges were sought on its k-mesh, at points where the ground state's bands lie at or near their edges, and where its own levels pointed to a narrower gap. So a place that symmetry doesn't fix is usually taken from those bands, and is only rough.", "Coordinates of k are in the reciprocal axes of the conventional cell."], "values": {"band_gap_eV": 5.67, "gap_type": "indirect", "valence_top_at": "zone-boundary point k = (0, 0, 1.5)", "conduction_bottom_at": "near k = (0.57, −0.38, 1.17)", "least_direct_gap_eV": 5.83, "least_direct_gap_at": "near k = (0.05, 0.15, 1.11)", "band_gap_with_spin_orbit_eV": 5.67}, "structure": {"cell": {"a": 6.417, "c": 26.834}, "sites": [["Sr", "6c", 0, 0, 0.3335], ["Zr", "3a", 0, 0, 0], ["Zr", "18f", 0.0016, 0.3715, 0.885], ["O", "6c", 0, 0, 0.2368], ["O", "6c", 0, 0, 0.4283], ["O", "18f", 0.0056, 0.2802, 0.9577], ["O", "18f", 0.0134, 0.2898, 0.1367]], "relaxed_in": "r²SCAN", "starting_structure": "a calculated one from the Materials Project"}, "ground_state": {"method": "r²SCAN", "program": "dft", "energy_above_hull_meV_per_atom": 0, "band_gap_eV": 4.58, "magnetic_order": "none"}, "notes_on_the_results": {"notes": ["Spin–orbit coupling doesn't change the gap in r²SCAN on this structure, and so is taken not to change HSE06's."], "on_the_method": {"known_error": "In our tests on crystals other than halides to which it gave 4 to 6 eV, HSE06 missed 14 measured band gaps by 0.4 eV on average, nearly always too narrow, and 28 edges of absorption by as much, either way."}}, "run_times": {"this_property": ["HSE06 single point with band energies (25 atoms, 25 k-points, bands at 3 k-points): 55 s on 16 vCPUs (AMD EPYC).", "r²SCAN+SOC single point with band energies (25 atoms, 32 k-points, with a search for the band edges): 5.0 min on 16 vCPUs (AMD EPYC).", "Together these used 94 vCPU-minutes.", "Of these, the runs added for a study of the band edges with spin–orbit coupling used 79 vCPU-minutes."]}}